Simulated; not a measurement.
{"material": "amorphous Fe₅₄Co₂₀P₁₇B₉", "nominal_atomic_percent": {"B": 9.0, "Co": 20.0, "Fe": 54.0, "P": 17.0}, "how_its_cells_were_made": "The learned potential PET-OMat-S 1.0 cooled 4 melts of about 100 atoms (starting temperature 2500 to 2800 K) at 68 to 77 K/ps, with its pressure corrected to DFT's, to 45% of their starting temperature, and then to 300 K in a few ps. VASP, in r²SCAN at one k-point, with collinear spin from a ferromagnetic start, then relaxed each glass's atoms and volume at 0 K. So fast a quench leaves more disorder than a real glass has, and the composition may really crystallise or unmix.", "cell": "Number 2 of 4. One cell's values scatter about the glass's.", "atoms_in_the_cell": {"B": 9, "Co": 20, "Fe": 54, "P": 17}, "structure": {"method": "A learned potential's quench, relaxed in r²SCAN by VASP.", "cubic_cell_side_angstrom": 10.359, "positions_angstrom": {"B": [[9.52, 2.11, 0.26], [0.97, 10.04, 4.29], [0.21, 0.23, 2.78], [1.19, 0.98, 5.46], [3.5, 7.91, 4.67], [1.59, 2.89, 7.76], [0.18, 9.51, 1.39], [5.68, 2.47, 6.52], [2.55, 7.4, 3.21]], "Co": [[6.0, 3.59, 8.23], [1.48, 8.17, 4.65], [5.82, 6.32, 2.12], [9.81, 6.09, 10.11], [2.74, 6.46, 6.03], [7.98, 4.84, 8.55], [2.63, 4.55, 7.75], [8.75, 3.63, 4.62], [8.21, 7.13, 2.95], [3.89, 4.7, 1.11], [8.2, 10.29, 7.73], [0.96, 8.16, 10.18], [6.07, 6.34, 7.78], [9.62, 8.1, 8.25], [3.71, 6.62, 8.3], [5.16, 9.39, 4.72], [6.29, 4.93, 10.32], [7.61, 1.65, 0.7], [3.47, 1.35, 1.47], [0.42, 3.73, 0.74]], "Fe": [[1.95, 0.84, 7.43], [1.1, 6.38, 8.21], [0.63, 7.33, 2.11], [3.49, 3.33, 3.55], [10.18, 1.94, 6.76], [9.57, 5.1, 2.33], [8.43, 10.22, 2.25], [9.38, 2.35, 2.33], [9.5, 0.04, 10.19], [8.42, 2.21, 8.76], [6.77, 4.63, 6.13], [5.89, 8.86, 8.82], [3.92, 2.34, 7.73], [0.67, 3.4, 3.7], [2.23, 2.7, 5.76], [1.82, 5.47, 10.3], [1.91, 8.63, 7.62], [4.33, 1.51, 5.18], [6.01, 2.96, 4.46], [4.34, 4.09, 5.92], [6.15, 1.25, 8.85], [5.55, 2.73, 0.71], [7.63, 7.12, 9.34], [6.03, 0.45, 2.39], [8.45, 3.93, 0.3], [0.06, 4.16, 8.7], [1.86, 5.32, 2.53], [0.9, 1.3, 1.21], [3.05, 7.17, 1.21], [5.05, 6.93, 10.27], [6.87, 7.33, 5.28], [9.01, 8.2, 0.71], [5.79, 0.2, 6.7], [1.99, 1.35, 3.57], [2.06, 10.32, 9.99], [4.51, 8.26, 6.71], [4.49, 8.29, 2.71], [0.1, 6.01, 4.37], [3.93, 10.09, 8.19], [4.46, 9.55, 0.58], [9.7, 1.08, 4.44], [3.94, 5.94, 3.71], [2.06, 9.4, 2.38], [0.06, 9.71, 6.15], [7.91, 9.86, 5.25], [0.56, 4.53, 6.35], [7.61, 1.86, 6.14], [9.73, 8.79, 3.63], [2.88, 9.98, 5.51], [7.32, 3.65, 2.37], [8.85, 6.22, 6.86], [0.55, 1.84, 9.19], [6.63, 8.43, 1.18], [2.55, 2.97, 9.77]], "P": [[7.66, 1.69, 3.69], [4.29, 4.65, 9.29], [3.94, 0.2, 3.25], [2.25, 3.14, 1.72], [0.43, 7.32, 6.31], [7.46, 8.24, 7.21], [3.16, 8.28, 9.52], [7.81, 6.12, 1.07], [6.79, 8.69, 3.43], [0.14, 10.14, 8.32], [5.02, 6.24, 5.73], [4.11, 1.29, 9.79], [2.21, 4.77, 4.78], [5.28, 4.31, 2.73], [7.34, 10.03, 10.16], [8.22, 5.73, 4.55], [8.8, 3.74, 6.89]]}}, "density": {"method": "The volume that VASP's r²SCAN gave after the learned potential's quench.", "known_error": "Against 31 measured amorphous metals it was 3% high on average, and its root-mean-square error in a change was 9%.", "g_per_cm3": 7.2}}